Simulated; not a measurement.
{"formula": "Zn2VN3", "space_group": "Cmc2_1", "property": "point defect", "of": {"defect": "Ni on Zn's site"}, "method": {"name": "r²SCAN supercell at one k-point, searched from several starting structures in PBEsol, relaxed in VASP, given its energies by single points in our DFT code, corrected for its size, and set against HSE06's band edges", "program": "VASP 6.6.1 for the supercells' structures, with our DFT code for their energies, our DFT code for the band edges and the permittivity, and pydefect 0.10.1 for the correction", "known_error": "Twenty-nine levels of Ti to Cu, nearly all in tetrahedral semiconductors, were 0.2 eV from measured ones on average, but both in gaps of over 3.5 eV were 0.8 too high; formation energies were 0.5 eV off for Schottky and Frenkel pairs, nearly all in halides, and a like calculation of neutral oxygen vacancies was 0.8 eV off. All those tests but the oxygen vacancies' had VASP's energies for the supercells, and not our DFT code's. The cells weren't relaxed again in our DFT code, which would usually change the energies only slightly. A capture's relaxation and emission peak are more sensitive to that."}, "notes": ["Charges from +4 to −2 were calculated, in a supercell of 72 atoms whose images lie 9.5 Å apart. There, at one mean-value k-point, away from Γ, VASP relaxed 35 defect structures with PBEsol, and then, with r²SCAN, the best at each charge that the defect held. A relaxation stops, often at its first step in the second functional, once it is predicted to gain under 4 meV more in the first or 8 meV in the second, and that gain is counted. One that runs out of steps may have up to 50 meV left. The size correction (after Kumagai and Oba) uses a static permittivity of 14.6 to 17.3 by axis.", "The remaining notes are on the crystal's structure and ground state.", "The gap in r²SCAN is typically 20 to 30% too narrow, by our tests."], "caution": "Some of these results are doubtful; see the notes after them.", "values": {"host_band_gap_eV": 2.35, "stable_charges": [1, 0, -1], "further_charges_may_be_stable": true, "transition_levels": [{"charges": "+1/0", "above_valence_band_eV": 0.98, "below_conduction_band_eV": 1.36}, {"charges": "0/-1", "above_valence_band_eV": 2.12, "below_conduction_band_eV": 0.22}], "formation_energy_with_fermi_level_at_valence_band_top_eV": {"+3": 2.42, "+2": 1.98, "+1": 1.47, "0": 2.46, "-1": 4.58, "-2": 7.23}, "formation_energy_with_fermi_level_in_mid_gap_eV": 2.46, "growth_for_these_energies": {"chemical_potentials_from_elements_at_0_K_eV": {"Ni": -1.1, "Zn": 0.0}, "in_equilibrium_with": ["elemental Zn", "solid VN from the Materials Project", "solid Ni₃Zn₂₂ from the Materials Project"]}, "unpaired_electrons": {"+1": 3, "0": 2, "-1": 1}, "capture_of_a_carrier": {"charge_before": 1, "captures": "electron", "zero_phonon_line_eV": 1.36, "relaxation_energy_eV": 0.29, "mean_phonon_energy_meV": 77, "huang_rhys_factor": null, "classical_barrier_to_nonradiative_capture_eV": null, "emission_peak_if_radiative_eV": 1.07, "emission_width_at_300_K_eV": 0.37}}, "structure": {"cell": {"a": 9.475, "b": 5.555, "c": 5.225}, "sites": [["Zn", "8b", 0.1665, 0.1642, 0], ["V", "4a", 0, 0.337, 0.4885], ["N", "4a", 0, 0.3548, 0.8453], ["N", "8b", 0.1524, 0.1803, 0.3869]], "relaxed_in": "r²SCAN", "starting_structure": "a calculated one from the Materials Project"}, "ground_state": {"method": "r²SCAN", "program": "our DFT code", "energy_above_hull_meV_per_atom": 0, "magnetic_order": "none"}, "notes_on_the_results": {"notes": ["Aligned by the mean electrostatic potential, HSE06's valence-band top lies 0.55 eV below r²SCAN's, and its conduction-band bottom 0.35 eV above r²SCAN's, whose gap is 1.44 eV with the supercell's settings. Unless it is said below, a deep level stays put while those edges move, so its depth changes by that edge's shift.", "The formation energies and levels are from single points in our DFT code with r²SCAN, at the same k-point, on the structures that VASP relaxed: the perfect cell's and the defect's at charges of +4, +3, +2, +1, 0, −1 and −2. The elements' energies are our DFT code's too, as the chemical potentials are. The structures, the spins, the orbitals that decide which states count and the relaxation that follows a capture are VASP's. So are r²SCAN's own gap and band edges above.", "At a charge of 0, with two unpaired electrons and 79% of the atoms' spin on one Ni, it has 4 N at 1.98 to 2.00 Å, where Zn had 4 N at 2.01 to 2.06 Å. At a charge of −1, with one unpaired electron and 65% of the atoms' spin on one Ni, it has 4 N at 1.97 to 2.03 Å, where Zn had 4 N at 2.01 to 2.06 Å. At a charge of +1, with three unpaired electrons and 63% of the atoms' spin on one Ni, it has 4 N at 1.92 to 1.98 Å, where Zn had 4 N at 2.01 to 2.06 Å.", "By these energies the crystal can't form from N₂ at 1000 K and 1 bar (−1.03 eV for N), so the growth that needs the least of that gas is taken, whether or not it is the best.", "At a charge of +1 the defect can capture an electron from the conduction-band bottom, which frees 1.36 eV. The atoms then move, by 1.0 amu^½ Å in mass-weighted distance, and give 0.29 eV to phonons, so the emission peaks at 1.07 eV. Of that relaxation, 0.11 eV is the correction for the cell's size, mostly for the ions' polarisation beyond it. The motion and its forces are only those within the cell. By the forces that set off that motion, the phonons' mean energy is 77 meV. That makes the band 0.35 eV wide at half its height in the cold, and 0.37 eV at 300 K. The classical barrier to capture and the Huang–Rhys factor are too sensitive to the small forces that were left on the initial structure to be given. Any error in HSE06's gap passes into these energies. Stiff modes rule the phonons' mean energy, so a Huang–Rhys factor made from it would be a lower bound. This isn't the light of a transition within Ni's own d or f shells, which wasn't calculated. In our tests in GaN, this method's emission peaks were 0.15 to 0.9 eV too low.", "Where Ni has a partly filled d or f shell, its levels are less sure, since r²SCAN misplaces such a shell. At a charge of +4 a state with four unpaired electrons lay lowest in PBEsol, but had some of its charge in a band. So the one that was kept, with no unpaired electrons, may be an excited state, and that charge more stable than it seems.", "With the Fermi level at the valence-band top, the formation energy is 2.58 eV at a charge of +4. By these runs that charge is never stable, and in a larger cell the defect may not keep it.", "At a charge of −2, where it isn't stable, the last carriers may be the band's own, which only so small a cell holds near the defect. The level (0/−1) lies inside r²SCAN's own conduction band, and would leave the gap if it moved with that edge to HSE06's. An electron that might trap itself beside it wasn't sought. Only the nearest neighbours are listed, so longer bonds may be left out."]}, "run_times": {"this_property": ["Our DFT code, r²SCAN single point (12 atoms, 72 k-points): 14 s on 4 vCPUs (Intel Xeon).", "Our DFT code, HSE06 single point with band energies (12 atoms, 5×5×5 k-mesh, bands at 5 k-points): 86 s on 16 vCPUs (AMD EPYC).", "Our DFT code, r²SCAN single point with band energies (12 atoms, 126 k-points, bands at 4 k-points): 11 s on 4 vCPUs (Intel Xeon 6975P-C).", "Our DFT code, r²SCAN DFPT Γ-point phonons, permittivity and Born charges with their ground state (12 atoms, 5×5×5 k-mesh, further k-points of its own for the field's response): 2.1 min on 4 vCPUs (Intel Xeon 6975P-C).", "pydefect, finite-size charge corrections, 42 runs: 2 to 4 s each on 4 vCPUs, summing to 93 s.", "Our DFT code, r²SCAN single point, 8 runs (72 atoms, 1 k-point): from 16 s to 91 s (spin-polarised) on 4 vCPUs (Intel Xeon), summing to 5.6 min.", "Its runs, timed or not, include those on the perfect crystal, and any on an element, but not those behind its hull of competing phases."]}}